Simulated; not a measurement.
{"formula": "CdSnAsP", "space_group": "Cc", "property": "Raman spectrum", "method": {"name": "harmonic modes at Γ, from force constants by displacements in r²SCAN+rVV10, and Born charges and Raman tensors by perturbation theory in r²SCAN, with Placzek's formula for a powder's areas at 532 nm and 300 K, off resonance", "program": "The DFT code, with our own scripts for the modes, their symmetries and their areas", "known_error": "In our tests on 40 insulators, half of 110 measured Raman lines were met within 1.4%, and nine in ten within 7%."}, "notes": ["Strongest means of largest area. Widths aren't calculated, and a narrow line may stand taller.", "Only a few kinds of bond are examined in naming a mode's motion, so it may also stretch others.", "Stability away from Γ wasn't calculated.", "The values leave out spin–orbit coupling."], "caution": "Some of these results are doubtful; see the notes after them.", "structure": {"cell": {"a": 8.501, "b": 8.502, "c": 7.228, "beta": 125.65}, "sites": [["Cd", "4a", 0, 0.1354, 0], ["Sn", "4a", 0.0113, 0.3777, 0.5008], ["As", "4a", 0.1341, 0.1243, 0.7497], ["P", "4a", 0.1296, 0.3808, 0.2514]], "relaxed_in": "r²SCAN+rVV10", "starting_structure": "a calculated one from the Open Quantum Materials Database"}, "values": {"lines_allowed_by_symmetry": 21, "strongest_line_cm-1": null, "strongest_line_percent_of_area": null, "strongest_line_efficiency_1e-9_per_cm_per_sr": null, "total_efficiency_1e-9_per_cm_per_sr": null, "lines": [{"frequency_cm-1": 49, "symmetry": "A″", "area_percent_of_strongest": null, "kinetic_energy_and_motion": "Cd 62%, As 19%"}, {"frequency_cm-1": 49, "symmetry": "A′", "area_percent_of_strongest": null, "kinetic_energy_and_motion": "Cd 61%, As 18%, Sn 16%"}, {"frequency_cm-1": 68, "symmetry": "A′", "area_percent_of_strongest": null, "kinetic_energy_and_motion": "Cd 51%, Sn 34%"}, {"frequency_cm-1": 71, "symmetry": "A″", "area_percent_of_strongest": null, "kinetic_energy_and_motion": "Cd 65%, Sn 23%"}, {"frequency_cm-1": 84, "symmetry": "A″", "area_percent_of_strongest": null, "kinetic_energy_and_motion": "Sn 53%, Cd 24%, As 18%"}, {"frequency_cm-1": 85, "symmetry": "A′", "area_percent_of_strongest": null, "kinetic_energy_and_motion": "Sn 57%, Cd 23%"}, {"frequency_cm-1": 141, "symmetry": "A″", "area_percent_of_strongest": null, "kinetic_energy_and_motion": "Cd 54%, Sn 39%"}, {"frequency_cm-1": 141, "symmetry": "A′", "area_percent_of_strongest": null, "kinetic_energy_and_motion": "Cd 54%, Sn 40%"}, {"frequency_cm-1": 169, "symmetry": "A″", "area_percent_of_strongest": null, "kinetic_energy_and_motion": "Sn 65%, Cd 31%"}, {"frequency_cm-1": 190, "symmetry": "A″", "area_percent_of_strongest": null, "kinetic_energy_and_motion": "As 81%, Cd 18%"}, {"frequency_cm-1": 193, "symmetry": "A′", "area_percent_of_strongest": null, "kinetic_energy_and_motion": "As 70%, Cd 27%"}, {"frequency_cm-1": 204, "symmetry": "A′", "area_percent_of_strongest": null, "kinetic_energy_and_motion": "As 75%, Sn 19%"}, {"frequency_cm-1": 214, "symmetry": "A″", "area_percent_of_strongest": null, "kinetic_energy_and_motion": "As 78%, Sn 18%"}, {"frequency_cm-1": 224, "symmetry": "A″", "area_percent_of_strongest": null, "kinetic_energy_and_motion": "As 64%, Sn 33%"}, {"frequency_cm-1": 232, "symmetry": "A′", "area_percent_of_strongest": null, "kinetic_energy_and_motion": "As 64%, Sn 35%"}, {"frequency_cm-1": 281, "symmetry": "A″", "area_percent_of_strongest": null, "kinetic_energy_and_motion": "P 92%; stretches Cd–P"}, {"frequency_cm-1": 284, "symmetry": "A′", "area_percent_of_strongest": null, "kinetic_energy_and_motion": "P 84%; stretches Cd–P"}, {"frequency_cm-1": 300, "symmetry": "A′", "area_percent_of_strongest": null, "kinetic_energy_and_motion": "P 87%; stretches Sn–P and Cd–P"}, {"frequency_cm-1": 321, "symmetry": "A″", "area_percent_of_strongest": null, "kinetic_energy_and_motion": "P 86%; stretches Sn–P and Cd–P"}, {"frequency_cm-1": 327, "symmetry": "A″", "area_percent_of_strongest": null, "kinetic_energy_and_motion": "P 91%; stretches Sn–P"}, {"frequency_cm-1": 335, "symmetry": "A′", "area_percent_of_strongest": null, "kinetic_energy_and_motion": "P 85%; stretches Sn–P"}], "optical_modes_by_where_symmetry_allows_them": {"Raman and infrared": "10A′ + 11A″"}, "mean_electronic_permittivity": 12.3}, "ground_state": {"method": "r²SCAN+rVV10", "program": "dft", "energy_above_hull_meV_per_atom": 2, "magnetic_order": "none"}, "notes_on_the_results": {"notes": ["In r²SCAN+rVV10 the least direct gap is only 0.38 eV, under our limit of 0.7 eV, below which a response of third order depends strongly on the gap, and may not be converged. So the lines' areas are unsettled, and nothing that rests on them counts as a value.", "Its lines under 50 cm⁻¹ aren't counted among the strongest, in the shares or in the efficiencies. They lie close to the laser's own line, and their areas go nearly as the inverse square of an unsure frequency. As calculated, and in percent of the strongest line above 50 cm⁻¹, those areas are 6 at 49 and 5 at 49 cm⁻¹.", "By the unsettled areas, the line of largest area above 50 cm⁻¹, at 204 cm⁻¹ and of symmetry A′, has an efficiency of 10194 × 10⁻⁹ per cm and steradian, and 32% of the area of all the transverse lines above 50 cm⁻¹. Together, they have 31593 × 10⁻⁹ per cm and steradian.", "In the vibration at 204 cm⁻¹, with the largest move of an atom taken as 0.1 Å, the first-order changes of length include +0.02 Å for Cd–P (2.56 Å long), −0.08 Å for Sn–As (2.60 to 2.61 Å long) and +0.06 to +0.07 Å for Cd–As (2.64 to 2.65 Å long).", "With a least direct gap of only 0.38 eV in r²SCAN+rVV10, the Raman strengths are rough, and in our test a gap of 1.2 eV gave ZnO the wrong strongest line. They grow fast as a gap narrows, so any error in the gap shows in them, and a laser of 2.33 eV that is near the real gap, or above it, gives other strengths, by resonance.", "Polar modes are given at their transverse frequencies, with only the Raman area that is scattered within about 15 cm⁻¹ of those. Their longitudinal and oblique waves scatter at other frequencies, up to 346 cm⁻¹, and are left out of the lines, the total and the shares.", "The remaining notes are on the crystal's structure and ground state.", "In r²SCAN+rVV10, a gap as narrow as this crystal's is often half the real one, or less."]}, "run_times": {"this_property": ["r²SCAN+rVV10 finite-difference Γ-point phonons with their ground state (8 atoms, 180 k-points): 3.4 min on 16 vCPUs (AMD EPYC).", "r²SCAN DFPT permittivity and Born charges with their ground state (8 atoms, 180 k-points, further k-points of its own for the field's response): 2.5 min on 16 vCPUs (AMD EPYC).", "r²SCAN DFPT Raman tensors and χ⁽²⁾ with their ground state (8 atoms, 4×4×4 k-mesh, 441-point k-mesh for the density and further k-points of its own for the field's response): 20 min on 16 vCPUs (AMD EPYC).", "Together these used 6.9 vCPU-hours."]}}